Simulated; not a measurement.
{"formula": "Na3CeY2O6", "space_group": "C2/m", "property": "refractive index and optical absorption", "method": {"name": "r²SCAN+U by independent particles, moved to HSE06's gap, without excitons, local fields, phonons or spin–orbit coupling", "program": "dft", "known_error": "We have no test on magnets, and in our tests on 54 other crystals with direct gaps over 1.2 eV, it missed the refractive index measured below the gap by 3% on average."}, "notes": ["In a magnet one shift for all transitions is crude, and those within an ion's own shell, which colour many such crystals, are missing. r²SCAN+U misplaces the f levels of Ce, so the transitions from or to them are unreliable.", "Spin–orbit coupling, which is left out, splits a partly filled f shell, and may change the gap and this spectrum markedly.", "The onsets share the error of HSE06's gap. We have no test on such magnets, and in our tests on 44 magnetic insulators of 3d metals HSE06 missed the measured gap by 0.7 eV on average.", "Coordinates of k are in the reciprocal axes of the conventional cell.", "The remaining notes are on the crystal's structure and ground state.", "In our tests on UO₂, CeO₂ and CeF₃, the gap in r²SCAN+U was about 1 to 3 eV too narrow (against the measured gaps in Chen and Kaltsoyannis, J. Phys. Chem. C 126, 11426, 2022; Lukens et al., Chemical Science, 2023; and Itoh et al., Journal of Luminescence, 2009).", "r²SCAN+U can choose the wrong magnetic order, or give one to a crystal that really has none."], "caution": "The crystal's structure or ground state is in some doubt; see the notes after the results.", "structure": {"cell": {"a": 6.01, "b": 10.418, "c": 5.866, "beta": 109.88}, "sites": [["Na", "2a", 0, 0, 0], ["Na", "4g", 0, 0.3288, 0], ["Ce", "2d", 0, 0.5, 0.5], ["Y", "4h", 0, 0.1665, 0.5], ["O", "4i", 0.2256, 0, 0.7158], ["O", "8j", 0.2439, 0.3272, 0.7141]], "relaxed_in": "r²SCAN+U (U = 1 eV on Ce)", "starting_structure": "a calculated one from the Alexandria database"}, "values": {"refractive_index_at_long_wavelengths": 1.82, "electronic_permittivity": 3.3, "refractive_index_at_589_nm": 1.85, "refractive_index_at_589_nm_by_polarisation": {"perpendicular to the ab plane": 1.77, "along a": 1.88, "along b": 1.88}, "birefringence_at_long_wavelengths": 0.099, "birefringence_at_589_nm": 0.109, "abbe_number": 32, "onset_of_direct_absorption_at_1_per_μm_eV": 3.16, "onset_above_band_gap_eV": 0.09, "onset_of_direct_absorption_at_10_per_μm_eV": 6.62, "direct_absorption_at_589_nm_per_μm": 0, "efficiency_of_an_ideal_solar_cell_0.5_μm_thick_by_direct_absorption_percent": 2.7}, "ground_state": {"method": "r²SCAN+U", "program": "dft", "energy_above_hull_meV_per_atom": 26, "magnetic_order": "ferromagnetic", "kind_of_order_is_decided_in_this_method": false}, "notes_on_the_results": {"notes": ["Every transition is moved up by 1.33 eV, which makes the least direct gap 3.07 eV, as in HSE06. That is also its band gap.", "The transition across r²SCAN+U's least direct gap, at the zone-boundary point k = (0, 1, 0), is weak: its Kane energy 2|p|²/m is 0.05 eV, as a mean over polarisations. No transition at that point up to 3.0 eV higher has a mean Kane energy of 1 eV.", "Some polarisation reaches 1 per μm at 3.13 eV, and at 3.33 eV all of them do, a spread of 0.19 eV. The first polarisation lies at 10° from a and the last nearly perpendicular to the ab plane, 76° apart.", "Up to 10 eV, the mean ε₂, smoothed by 0.1 eV, has peaks of 0.33 at 3.4 eV and 4.9 at 9.1 eV.", "Sunlight (AM1.5G) offers 1.5 mA/cm² above the band gap of 3.07 eV, of which a film 500 nm thick on a mirror, with no reflection at its front, absorbs 1.1. With only the radiative loss of a perfect absorber with that gap, a film's efficiency would be 2.7%.", "The remaining notes are on the crystal's structure and ground state.", "The magnetic order is undecided, since the lowest states are too close to rank with confidence.", "The gap depends on the order: in r²SCAN+U and on the same k-points, another state, with opposed spins and no net moment, has a gap that is 0.05 eV wider."]}, "run_times": {"this_property": ["HSE06 single point with band energies (12 atoms, 36 k-points, bands at 3 k-points, spin-polarised): 49 s on 16 vCPUs (AMD EPYC).", "r²SCAN+U single point with independent-particle optics, 2 runs (12 atoms, 240 k-points, spin-polarised): 18 s (1 k-point for the optics, 40 empty bands) and 4.8 min (60 empty bands, k·p interpolation between the k-points) on 16 vCPUs.", "Together these used 94 vCPU-minutes."]}}